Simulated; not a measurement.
{"formula": "SrS3O9", "space_group": "P2_1", "property": "elastic stiffness", "method": {"name": "r²SCAN, from the stresses under small strains with the atoms relaxed, at 0 K", "program": "dft", "known_error": "In our tests of r²SCAN on semiconductors and insulators without moments, the bulk modulus was typically 6% from the measured one (167 crystals), and the shear modulus 4%, mostly too high (57)."}, "notes": ["The remaining notes are on the crystal's structure and ground state.", "The gap in r²SCAN is typically 20 to 30% too narrow, by our tests."], "caution": "Some of these results are doubtful; see the notes after them.", "values": {"bulk_modulus_GPa": null, "shear_modulus_GPa": null, "young_modulus_GPa": null, "poisson_ratio": null, "elastically_stable": null, "elastic_constants_GPa": null, "density_g_per_cm3": 2.85}, "structure": {"cell": {"a": 7.148, "b": 7.63, "c": 8.639, "beta": 125.76}, "sites": [["Sr", "2a", 0.072, 0, 0.3409], ["S", "2a", 0.055, 1.0012, 0.7429], ["S", "2a", 0.3063, 0.3975, 0.2221], ["S", "2a", 0.4626, 0.8457, 0.178], ["O", "2a", 0.0729, 0.8232, 0.6951], ["O", "2a", 0.2013, 0.5246, 0.3095], ["O", "2a", 0.1754, 0.4395, 1.0213], ["O", "2a", 0.0475, 0.1339, 0.6187], ["O", "2a", 0.2781, 0.2213, 0.2657], ["O", "2a", 0.2167, 1.0451, 0.9436], ["O", "2a", 0.3544, 0.854, 0.2761], ["O", "2a", 0.335, 0.4553, 0.7405], ["O", "2a", 0.5417, 0.46, 0.332]], "relaxed_in": "r²SCAN", "starting_structure": "a calculated one from the Alexandria database"}, "ground_state": {"method": "r²SCAN", "program": "dft", "energy_above_hull_meV_per_atom": 21, "magnetic_order": "none"}, "notes_on_the_results": {"notes": ["A strain of about 1% moves atoms by up to 0.17 Å, too far for the stresses to be taken as linear in it, so there are no reliable elastic constants. The crystal is very soft along that motion, or unstable. Atoms of the site O1, counting that element's sites in the structure's order, move furthest, one of them roughly along [112], under the strain ε₁ = −0.2%, ε₃ = +0.2%, ε₄ = +0.2%, ε₅ = +1.4%, ε₆ = +1.5% (x along a and y in the plane of a and b).", "A linear fit to the stresses all the same gives, in GPa, C₁₁ = 66.9, C₁₂ = 17.7, C₁₃ = 19.5, C₂₂ = 35.8, C₂₃ = 16.2, C₃₃ = 60.7, C₄₄ = 13.0, C₅₅ = 12.3, C₆₆ = 4.0, C₁₅ = 5.0, C₂₅ = 2.8, C₃₅ = 3.9, C₄₆ = −5.5 (atoms relaxed under strains of about 1%, x along a and y in the plane of a and b). Hill's mean of those gives a bulk modulus of 28.3 GPa and a shear modulus of 9.1 GPa. These numbers may be far off, and don't count as results.", "The remaining notes are on the crystal's structure and ground state.", "The crystal's relaxation moved far from the starting structure."]}, "run_times": {"this_property": ["r²SCAN relaxation in a fixed cell for the elastic constants, 8 runs (26 atoms, 48 k-points): from 35 s (10 steps) to 71 s (12 steps) on 16 vCPUs, summing to 7.1 min."]}}